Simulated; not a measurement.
{"formula": "Ti2AgAl", "space_group": "P4/mmm", "property": "magnetic ground state among collinear orders", "method": {"name": "r²SCAN", "program": "dft", "known_error": "On metals with no moment on V to Ni or in an f shell in our tests, it told rightly whether a magnet has a net moment or is an antiferromagnet in 4 of 7, gave moments to 7 of 18 that have no magnetic order, and made weak magnets' moments several times too large. Its competing phases and elements may have used any of our builds. Put on one zero, their energies agreed within 0.13 meV per atom in nine of ten, but about one magnetic run in fifty ended in another state."}, "notes": ["The moments are spins alone, and a site's is that within a sphere whose radius is about 0.4 of its atom's shortest bond.", "The polarisation is averaged over about 0.1 eV.", "r²SCAN can give a metal moments that are too large, or that the real one lacks, and can choose the wrong order."], "caution": "Some of these results are doubtful; see the notes after them.", "values": {"magnetic_order": "ferromagnetic", "kind_of_order_is_decided_in_this_method": false, "net_moment_μB_per_formula_unit": 2.12, "magnetisation_T": 0.37, "site_moments_μB": {"Ti": 0.83, "Ag": 0.05}, "spin_polarisation_at_fermi_level_percent": 28, "list_of_orders": [{"order": "parallel spins", "energy_meV_per_magnetic_atom": 0}, {"order": "spins opposed in none of the Ti–Ti pairs at 2.81 Å, none at 3.97 Å and all at 4.21 Å", "energy_meV_per_magnetic_atom": 1.2}, {"order": "spins opposed in 1/4 of the Ti–Ti pairs at 2.81 Å, half at 3.97 Å and all at 4.21 Å", "energy_meV_per_magnetic_atom": 15.4}, {"order": "spins opposed in half of the Ti–Ti pairs at 2.81 Å, half at 3.97 Å and all at 4.21 Å", "energy_meV_per_magnetic_atom": 16.3}, {"order": "spins opposed in all of the Ti–Ti pairs at 2.81 Å, none at 3.97 Å and none at 4.21 Å (0.2 μB on Ti)", "energy_meV_per_magnetic_atom": 111}]}, "structure": {"cell": {"a": 3.948, "c": 4.259}, "sites": [["Ti", "2e", 0, 0.5, 0.5], ["Ag", "1a", 0, 0, 0], ["Al", "1c", 0.5, 0.5, 0]], "relaxed_in": "r²SCAN", "starting_structure": "a calculated one from the Alexandria database"}, "ground_state": {"method": "r²SCAN", "program": "dft", "energy_above_hull_meV_per_atom": 51}, "notes_on_the_results": {"notes": ["By their coarse meshes of k-points, the list's energies can be several meV off.", "The magnetic order is undecided, since the lowest states are too close to rank with confidence. One of them has opposed spins and no net moment, and the values are for another.", "This is the lowest state found from 11 collinear starts. The list's distances and energies, per Ti, are from rougher runs with fewer k-points, on the structure relaxed from parallel spins. With the two compared states relaxed and with the full k-points, the best other state lies 2.0 meV per Ti higher. The list leaves out further states, from +31 up."]}}